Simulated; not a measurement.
{"formula": "H14SiC4N2F6", "space_group": "P-1", "property": "electronic permittivity and Born charges", "method": {"name": "HSE06 perturbation theory, with the ions held, on the structure from r²SCAN+rVV10", "program": "dft", "known_error": "In our tests of HSE06 on 19 crystals without moments, the electronic permittivity was typically 2% from the measured one, and at worst 35% too low, but no tested crystal was molecular or hydrogen-bonded."}, "notes": ["The indices and the reflectance, at normal incidence, hold well below the gap and above the vibrations, and the polarisability is by Clausius and Mossotti's relation. A single permittivity is a mean over directions, and the single index and the reflectance follow from the mean electronic permittivity. The principal indices are listed lowest first, and the birefringence is their spread.", "Tensors have x along a and y in the plane of a and b, and a Born tensor is that of the atom at its site's listed position, with a row for each direction of the field. An element's sites are numbered in the structure's order.", "The structure's stability wasn't tested in HSE06.", "The remaining notes are on the crystal's structure and ground state.", "In a crystal of molecules, the gap in r²SCAN+rVV10 was typically 35 to 45% narrower than by G₀W₀ in our tests."], "structure": {"cell": {"a": 5.581, "b": 5.689, "c": 7.637, "alpha": 86.73, "beta": 82.79, "gamma": 62.13}, "sites": [["N", "2i", 0.2962, 0.3502, 0.1797], ["H", "2i", 0.1101, 0.3731, 0.1537], ["H", "2i", 0.151, 0.6667, 0.4628], ["H", "2i", 0.2205, 0.4181, 0.6254], ["H", "2i", 0.3029, 0.5266, 0.1542], ["H", "2i", 0.3298, 0.0821, 0.3834], ["H", "2i", 0.4422, 0.2093, 0.0946], ["H", "2i", 0.4447, 0.778, 0.6246], ["Si", "1a", 0, 0, 0], ["C", "2i", 0.1463, 0.4786, 0.4961], ["C", "2i", 0.3457, 0.266, 0.3653], ["F", "2i", 0.1518, 0.7187, 0.8749], ["F", "2i", 0.1781, 0.1285, 0.8715], ["F", "2i", 0.2589, 0.86, 0.1306]], "relaxed_in": "r²SCAN+rVV10", "starting_structure": "a measured one from the Crystallography Open Database"}, "values": {"electronic_permittivity": 2.11, "refractive_index": 1.45, "principal_refractive_indices": [1.443, 1.445, 1.468], "birefringence": 0.024, "reflectance_below_the_gap": 0.034, "electronic_polarisability_Å3_per_formula_unit": 13.7, "electronic_permittivity_tensor": [[2.1, -0.02, -0.03], [-0.02, 2.1, 0.02], [-0.03, 0.02, 2.12]], "born_charges_e": [{"site": "N", "mean": -0.54, "tensor": [[-0.5, 0.03, 0.01], [-0.05, -0.53, -0.02], [-0.03, 0.05, -0.59]]}, {"site": "H1", "mean": 0.47, "tensor": [[0.75, 0.1, 0.12], [0.11, 0.34, 0.05], [0.18, 0.06, 0.31]]}, {"site": "H2", "mean": -0.02, "tensor": [[-0.02, -0.1, 0.06], [-0.05, -0.12, 0.02], [0.05, -0.01, 0.09]]}, {"site": "H3", "mean": 0.05, "tensor": [[0.04, 0.06, -0.05], [0.05, 0.11, 0.02], [-0.02, 0.02, 0]]}, {"site": "H4", "mean": 0.47, "tensor": [[0.35, 0.13, -0.06], [0.15, 0.77, -0.11], [-0.1, -0.19, 0.29]]}, {"site": "H5", "mean": 0.03, "tensor": [[0.07, -0.04, 0.03], [-0.11, -0.02, 0.01], [0.04, 0.03, 0.04]]}, {"site": "H6", "mean": 0.43, "tensor": [[0.49, -0.12, -0.09], [-0.09, 0.42, 0.09], [-0.11, 0.15, 0.37]]}, {"site": "H7", "mean": 0.04, "tensor": [[-0.02, 0.06, -0.01], [0.08, 0.1, 0], [-0.05, 0.01, 0.03]]}, {"site": "Si", "mean": 3.43, "tensor": [[3.39, 0.16, 0], [-0.18, 3.51, -0.01], [-0.07, 0.08, 3.38]]}, {"site": "C1", "mean": 0.03, "tensor": [[0.09, 0.04, -0.04], [0.03, 0.06, -0.03], [-0.03, -0.08, -0.05]]}, {"site": "C2", "mean": 0.37, "tensor": [[0.13, -0.04, 0], [-0.01, 0.27, -0.02], [0.07, -0.08, 0.71]]}, {"site": "F1", "mean": -1.03, "tensor": [[-1.02, -0.14, -0.04], [-0.04, -1.09, -0.27], [-0.07, -0.29, -0.96]]}, {"site": "F2", "mean": -0.98, "tensor": [[-1.03, -0.07, 0.22], [-0.04, -0.94, 0.12], [0.23, 0.11, -0.97]]}, {"site": "F3", "mean": -1.04, "tensor": [[-1.03, 0.02, -0.16], [0.07, -1.11, 0.15], [-0.13, 0.18, -0.97]]}]}, "ground_state": {"method": "r²SCAN+rVV10", "program": "dft", "energy_above_hull_meV_per_atom": 48, "magnetic_order": "none"}, "notes_on_the_results": {"notes": ["The remaining notes are on the crystal's structure and ground state.", "Its volume ends 8% smaller than in the measured structure from which it began. The calculation leaves out thermal and zero-point expansion."]}, "run_times": {"this_property": ["HSE06 single point (27 atoms, 18 k-points): 11 s on 16 vCPUs (AMD EPYC).", "HSE06 DFPT permittivity and Born charges with their ground state (27 atoms, 18 k-points, further k-points of its own for the field's response): 62 s on 16 vCPUs (Intel Xeon).", "Together these used 19 vCPU-minutes."]}}